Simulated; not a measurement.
{"formula": "BaZn2As2", "space_group": "Pnma", "property": "relaxed structure and ground state", "method": {"name": "PBEsol", "program": "VASP 6.6.1", "in_general": "The crystal is relaxed with density functional theory in VASP, a plane-wave PAW code, using PBEsol, a GGA functional, with spin. DFT starts from a learned potential's guess (PET-MAD or PET-OMat) where that lies near the starting structure, and from the starting structure too where the guess goes far. A few collinear magnetic orders are tried wherever a moment survives, and the relaxation keeps the starting symmetry unless such an order lowers it. All this is at 0 K, for perfectly ordered crystals, without zero-point energy, spin–orbit coupling, a Hubbard U or long-range dispersion forces. VASP gives the energies, forces and stresses, and our own optimiser moves the atoms and the cell, with the stress corrected for the finite cutoff."}, "structure": {"cell": {"a": 9.886, "b": 4.217, "c": 10.772}, "sites": [["Ba", "4c", 0.2468, 0.25, 0.3261], ["Zn", "4c", 0.0492, 0.25, 0.6181], ["Zn", "4c", 0.0981, 0.25, 0.0491], ["As", "4c", 0.3507, 0.25, 0.0391], ["As", "4c", 0.4766, 0.25, 0.6603]], "relaxed_in": "PBEsol", "starting_structure": "a measured one from the Crystallography Open Database", "before_relaxation": {"space_group": "Pnma", "cell": {"a": 10.01, "b": 4.246, "c": 10.91}, "sites": [["Ba", "4c", 0.2465, 0.25, 0.3248], ["Zn", "4c", 0.0498, 0.25, 0.6154], ["Zn", "4c", 0.0964, 0.25, 0.05], ["As", "4c", 0.348, 0.25, 0.0386], ["As", "4c", 0.4792, 0.25, 0.6618]]}}, "values": {"volume_Å3_per_atom": 22.45, "density_g_per_cm3": 6.18, "formation_energy_eV_per_atom": -0.695, "band_gap_eV": 0.12, "least_direct_gap_eV": 0.12, "magnetic_order": "none"}, "measured": ["Measured at an unlisted temperature: a = 10.010 Å, b = 4.246 Å and c = 10.910 Å (Zeitschrift für Naturforschung B 33, 151, 1978; COD 7221354). The relaxed volume is 3.1% smaller. In the measured cell, the relaxed fractional coordinates put every atom within 0.04 Å of its measured place."], "notes_on_the_results": {"notes": ["Relaxed BaZn₂As₂: space group Pnma, 20 atoms in the primitive cell, 22.45 Å³ per atom, 6.18 g/cm³", "Neighbours: Ba has 7 As (3 at 3.26, 2 at 3.46 and 2 at 3.54 Å) and 3 Zn (1 at 3.33 and 2 at 3.55 Å) [2 more As at 4.18 to 4.26 Å]. Zn1 has 4 As (2 at 2.48, 1 at 2.49 and 1 at 2.59 Å) [ZnAs₄, with angles of 94, 114 and 116°]. Zn2 has 4 As (1 at 2.50, 2 at 2.53 and 1 at 2.55 Å) and 2 Zn at 3.05 Å [ZnAs₄ tetrahedron, angles 106 to 116°]. As1 has 4 Zn (2 at 2.48, 1 at 2.50 and 1 at 2.59 Å) and 3 Ba at 3.26 Å. As2 has 4 Zn (1 at 2.49, 2 at 2.53 and 1 at 2.55 Å) and 4 Ba (2 at 3.46 and 2 at 3.54 Å).", "Formation energy: −0.695 eV per atom, from bcc Ba (space group Im-3m), hcp Zn (space group P6_3/mmc) and grey As (space group R-3m).", "Magnetism: no moments survive from a start with parallel spins.", "Band gap (PBEsol): 0.12 eV, direct, at Γ."]}, "run_times": {"this_calculation": ["VASP, PBEsol single point, 3 runs (20 atoms): from 85 s (40 k-points) to 92 s (48 k-points) on 32 vCPUs, summing to 4.4 min.", "The learned potential PET-OMat, finite-difference Hessian to precondition DFT's relaxation (20 atoms): 8 s on 4 vCPUs (Intel Xeon).", "VASP, PBEsol relaxation (20 atoms, 24 k-points, 4 steps): 2.4 min on 32 vCPUs (Intel Xeon).", "VASP, PBEsol single point with band energies (20 atoms, 40 k-points, bands at 105 k-points): 5.3 min on 32 vCPUs (Intel Xeon).", "Together these used 6.4 vCPU-hours."]}}